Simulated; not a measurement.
{"step": "CH3Cl* → CH3* + Cl*", "face": "TaSi₂(10-12)", "about": "Part of a network of reactions for the thermal atomic layer deposition of TaSi2 on itself. The slab was cut from the crystal at rev-vdW-DF2's lattice (a = 4.800, c = 6.586 Å), and is 7.6 Å thick, with its lowest 52% of atoms held and Si outermost. In rev-vdW-DF2 it had the lowest surface energy of 24 endings of 6 low-index faces that aren't polar, each in its smallest cell, at chemical potentials midway between those of the film's equilibria with its two neighbouring solids. In rev-vdW-DF2's tests of this slab with Cl, CO and an adatom, a finer k-mesh than the energies' moved an energy of adsorption by up to 0.009 eV (0.6%), a wider cell (where the site was the same) by 0.01 eV (0.7%), and more held layers by 0.06 eV (3.8%), where the percentages are of those energies' mean size.", "method": "Plane-wave PAW DFT in our DFT code. rev-vdW-DF2 made the structures and vibrations, from starts that learned potentials proposed, and r²SCAN+rVV10, optB88-vdW and RPBE are single points on those structures. optB88-vdW is close kin to rev-vdW-DF2, so their agreement shows little, and RPBE has no dispersion, so it binds large fragments too weakly. A star marks what is adsorbed. Each fragment is alone in its cell on a clean face, where a film that grows is crowded and rough. Energies are electronic, with no zero-point energy unless they say so. The slab is Ta27Si60, with its lowest 45 atoms held, in a cell of 1.53 nm² by 25 Å, with a dipole correction. Its k-mesh is 2×2 shifted for structures and 3×3 shifted for energies, which are extrapolated from a Gaussian smearing of 0.2 eV. Each energy had a search for lower electronic states. rev-vdW-DF2's also tested for a magnet, and the other methods have spin only where it found one. Wavenumbers are with the slab held still, so by the reduced mass the stretch of a bond to one of its atoms is too low, by up to about half where that atom is much the lighter. Reactants and products are each at their lowest found, and apart, from runs that aren't among those timed here. Free molecules and solids were relaxed in rev-vdW-DF2 too, in cells and meshes of their own, and each method has one cutoff for them and the slab. Atoms count as bonded within 1.22 times the sum of their covalent radii plus 0.1 Å, and hollows of different stacking aren't told apart.", "search": "The learned potential PET-MAD began 18 scans and 40 guesses with the bonds half made, and refined the lowest, which it also tried at 24 other places. Another learned potential climbed from 32 copies of the lowest tops. DFT tried 4 of the lowest paths, and a lower one may exist. Moves between sites and conformers are taken to be faster than the step. One calculator jumped between all these structures, which is the likely cause of any warning on its trajectory's energy.", "known_errors": ["Against 15 barriers of small molecules on Ru, Rh, Ir and NiAl, derived from measurements (three are those of functionals that match molecular beams, one of them RPBE), the mean absolute error was 0.41 eV (46% of the mean size) in rev-vdW-DF2, 0.50 (55%) in r²SCAN+rVV10, 0.35 (39%) in optB88-vdW and 0.16 (18%) in RPBE. On average rev-vdW-DF2 put the 7 from the gas 0.56 eV (77%) too low, the 5 splittings on the surface 0.29 eV (31%) too low and the 3 recombinations 0.28 eV (22%) too high. In rev-vdW-DF2, 29 differences between them of over 0.2 eV (0.87 on average) were 58% off, and 86% had the right sign. So rev-vdW-DF2 missed our pass mark (0.2 eV and 25%, with differences under 50% off and 85% right in sign). RPBE met it. Trends between faces are barely tested. No measured case had a halogen, a precursor or a large ligand, or was on Mo or a silicide.", "A random 162 steps were searched again on PET-MAD alone, about three times as hard and from another seed. In rev-vdW-DF2 its top was over 0.1 eV lower (about 14% of a typical barrier) in 24, and that much higher in 11. Only 10 of the lower ones were converged saddles that lead to the products, and those were at most 0.5 eV lower.", "As a test of the program alone, VASP made r²SCAN+rVV10 single points on the same structures for 1099 steps of smaller fragments without spin. Its barriers differed from our DFT code's by a mean 0.004 eV (0.6% of their mean size), and by at most 0.03."], "outcome": "The top is a saddle that was converged on DFT's forces, with a negative curvature along its mode. DFT relaxations from its two sides gave the structures before and after it. Those could stop at 0.05 eV/Å, so either may be a shelf and no true minimum.", "top_above_the_reactants_eV": {"rev-vdW-DF2": 0.72, "r²SCAN+rVV10": 0.66, "optB88-vdW": 0.68, "RPBE": 0.84, "range": "0.18 eV, 25% of their mean size (0.06 eV without RPBE)"}, "top_above_the_free_molecule_eV": {"rev-vdW-DF2": 0.36, "r²SCAN+rVV10": 0.25, "optB88-vdW": 0.31, "RPBE": 1.05, "range": "0.80 eV, 162% of their mean size (0.11 eV without RPBE)", "signs": "agree"}, "reaction_energy_eV": {"rev-vdW-DF2": -1.82, "r²SCAN+rVV10": -2.08, "optB88-vdW": -1.78, "RPBE": -1.59, "range": "0.49 eV, 27% of their mean size (0.30 eV without RPBE)", "signs": "agree"}, "rates": {"about": "By transition-state theory, at kT/h over the highest in free energy of the top and the two sides, with no tunnelling, diffusion or count of equivalent paths. Where two fragments meet, a constant is per site, and is to be multiplied by both coverages. The adsorbate's atoms vibrate harmonically on a rigid slab, with imaginary modes and those under 50 cm⁻¹ raised to that, which understates the entropy of what is loosely bound.", "°C": [200, 300, 400], "forward": {"rev-vdW-DF2_zero_point_change_to_the_top_eV": -0.12, "rev-vdW-DF2_prefactor_over_the_top_at_300_°C_per_s": "1.7e+13", "log10_rate_constant_per_s": {"rev-vdW-DF2": [6.7, 8.0, 8.8], "r²SCAN+rVV10": [7.4, 8.5, 9.3], "optB88-vdW": [7.2, 8.3, 9.1], "RPBE": [5.4, 6.8, 7.9], "range": [2.0, 1.7, 1.4], "range_without_RPBE": [0.7, 0.5, 0.5]}}, "backward": {"rev-vdW-DF2_zero_point_change_to_the_top_eV": -0.07, "rev-vdW-DF2_prefactor_over_the_top_at_300_°C_per_s": "2.5e+14", "log10_rate_constant_per_s": {"rev-vdW-DF2": [-12.1, -7.4, -4.0], "r²SCAN+rVV10": [-14.1, -9.1, -5.5], "optB88-vdW": [-11.2, -6.6, -3.4], "RPBE": [-10.9, -6.4, -3.2], "range": [3.2, 2.7, 2.3], "range_without_RPBE": [2.9, 2.5, 2.1]}}, "from_the_gas": {"about": "Of an ideal gas that is trapped at every collision, and then either leaves or takes this step, on 15 sites a nm².", "collisions_per_site_and_s_at_10_Pa": [11000.0, 10000.0, 9500.0], "log10_chance_per_collision": {"rev-vdW-DF2": [-5.5, -4.8, -4.2], "r²SCAN+rVV10": [-4.4, -3.8, -3.4], "optB88-vdW": [-4.9, -4.3, -3.8], "RPBE": [-12.8, -10.8, -9.3], "range": [8.4, 7.0, 5.9], "range_without_RPBE": [1.1, 1.0, 0.8]}}}, "in_rev-vdW-DF2": {"apart": {"CH3Cl*": "Cl to 1 Ta", "CH3*": "C to 1 Si and 1 Ta; H to 1 Ta", "Cl*": "Cl to 1 Si and 1 Ta"}, "along_the_path": {"before": {"eV_against_the_top_on_the_structures_mesh": -0.66, "parting_C1–Cl5_Å": 1.81, "bonded": "Cl to 1 Ta"}, "top": {"eV_against_the_top_on_the_structures_mesh": 0.0, "parting_C1–Cl5_Å": 2.57, "bonded": "Cl to 1 Si and 1 Ta"}, "after": {"eV_against_the_top_on_the_structures_mesh": -2.53, "parting_C1–Cl5_Å": 3.79, "bonded": "C to 1 Si; Cl to 1 Si and 1 Ta"}}, "at_the_top": {"bonds_to_the_slab_Å": {"Cl5–Si(s)": [2.41], "Cl5–Ta(s)": [2.59]}, "own_bonds_Å": {"C1–H2": 1.09, "C1–H3": 1.09, "C1–H4": 1.09}, "bader_charge_e": -0.54, "bader_charges_e": {"C1": -0.1, "H2": 0.05, "H3": 0.04, "H4": 0.05, "Cl5": -0.58}, "work_function_eV": {"clean": 4.94, "with_it": 4.77}, "d_band_centre_of_the_bonded_atoms_when_clean_eV": 0.61, "moment_of_the_cell_μB": 0.41, "largest_move_of_a_slab_atom_Å": 0.15, "wavenumbers_cm-1": "233i 41 63 77 128 170 210 450 509 825 1360 1369 3015 3181 3185", "structure_Å": "C1 0.00 0.00 2.53; H2 0.46 0.68 3.23; H3 -0.96 0.29 2.10; H4 0.20 -1.06 2.65; Cl5 1.94 0.91 1.11; Ta(s) 2.22 -0.25 -1.20; Si(s) 3.13 2.31 -0.45"}}, "notes": ["In RPBE the reactant lies above the free molecule at this structure, so that method's rates here mean little.", "The top's structure and vibrations were found without spin. Its single point has spin, which lowers it by 0.03 eV in rev-vdW-DF2.", "No barrier was sought between the gas and its adsorbed state."], "doubts": ["Some of these results are doubtful; see the notes after them."], "notes_on_the_results": {"doubts": ["The top has a force of 0.37 eV/Å in the run that gave its energy."]}, "run_times": ["a search for a fragment's poses with the learned potential PET-MAD (92 atoms): 143 s on 16 vCPUs (AMD EPYC).", "a search for a step's saddles with the learned potential PET-MAD (92 atoms): 878 s on 16 vCPUs (Intel Xeon).", "rev-vdW-DF2 search for a saddle and its ends in our DFT code, with the learned potential PET-MAD choosing the steps, 2 runs (92 atoms): 891 to 1,360 s each on 16 vCPUs (AMD EPYC).", "rev-vdW-DF2 relaxation of a slab in our DFT code (87 atoms): 36 s on 16 vCPUs (AMD EPYC).", "rev-vdW-DF2 single point on a slab in our DFT code, with a search for lower electronic states, 3 runs (87 to 92 atoms): 24 to 416 s each on 16 vCPUs (AMD EPYC).", "r²SCAN+rVV10 single point on a slab in our DFT code, with a search for lower electronic states, 2 runs (87 to 92 atoms): 135 to 508 s each on 16 vCPUs (AMD EPYC, Intel Xeon).", "optB88-vdW single point on a slab in our DFT code, with a search for lower electronic states, 2 runs (87 to 92 atoms): 43 to 837 s each on 16 vCPUs (AMD EPYC, Intel Xeon).", "RPBE single point on a slab in our DFT code, with a search for lower electronic states, 2 runs (87 to 92 atoms): 48 to 205 s each on 16 vCPUs (AMD EPYC).", "searches for saddles and their ends with a learned potential, and not DFT (92 atoms): 11 s on one shared H100.", "rev-vdW-DF2 force constants of an adsorbate by finite differences in our DFT code (92 atoms): 1,065 s on 16 vCPUs (Intel Xeon)."]}